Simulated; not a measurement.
{"formula": "Sc4CoAs", "space_group": "Pnma", "property": "orbital make-up of the electronic states", "method": {"name": "r²SCAN, with Löwdin's projections of the states", "program": "our DFT code", "known_error": "In our tests on 61 crystals, our DFT code and VASP agreed within 0.05 eV on a centre and 1 point on a share nine times in ten, but another choice of orbitals often changes a share by 10 to 60% of itself, and typically moves a centre by 0.1 eV, or by 0.3 for an early metal's d and 0.7 for a metal's p."}, "notes": ["Our DFT code projects the states on free atoms' orbitals, made orthogonal by Löwdin's method, and our own script averages over energy, so counts and shares are approximate.", "A shell's centre is the mean energy of the middle 80% of its filled states, over all its element's atoms, and its marks are the means around their 10% and 90% points. Its count includes its share of the bonds, so a formally empty shell has one too.", "Energies are from the Fermi level, and states are counted down to −12 eV, or −17 for Sc 3d, As 4s and As 4p. A shell may have gaps between its marks, so its centre is a mean and needn't be a level. Weight in a distant band can pull a mark far out, and the centre too.", "Densities of states are of both spins, and are converged to about 5%, except beside narrow peaks and in dips. Those at the Fermi level are averaged over about 0.1 eV, so beside a steep edge they take in its tail.", "The rest of the states lies in shells that aren't named, such as most elements' outer s, or in no orbital, as between the atoms. Most metals' empty p shells aren't projected on, so their neighbours' counts and shares take in part of that weight.", "The d shell of Sc is wide enough to take in part of the neighbours' states, so its weight in the filled states and at the Fermi level can be too high.", "The remaining notes are on the crystal's structure and ground state.", "r²SCAN puts the magnetic metals Cr, Fe and Co too low in energy beside many of their compounds, so one that has been made can seem unstable, most of all where that element is among its competing phases.", "r²SCAN can give a metal moments that are too large, or that the real one lacks, and can choose the wrong order."], "caution": "The crystal's structure or ground state is in some doubt; see the notes after the results.", "values": {"filled_shells": {"Sc 3d": {"electrons_per_atom": 1.9, "centre_eV": -1.68, "lower_mark_eV": -3.9, "upper_mark_eV": -0.3}, "Co 3d": {"electrons_per_atom": 8.0, "centre_eV": -1.75, "lower_mark_eV": -2.3, "upper_mark_eV": -1.0}, "As 4s": {"electrons_per_atom": 1.6, "centre_eV": -11.49, "lower_mark_eV": -11.9, "upper_mark_eV": -9.8}, "As 4p": {"electrons_per_atom": 4.1, "centre_eV": -3.52, "lower_mark_eV": -4.8, "upper_mark_eV": -1.8}}, "states_at_the_fermi_level_per_eV_per_atom": 0.45, "mean_states_per_eV_per_atom_in_ranges_from_the_fermi_level": {"−1.5 to 0 eV": 0.82, "−0.3 to 0 eV": 0.5, "0 to 0.3 eV": 0.7, "0 to 1.5 eV": 1.04}, "shares_at_the_fermi_level_percent": {"Sc 3d": 72, "Co 3d": 10, "As 4p": 1, "the rest": 16}, "states_at_the_fermi_level_per_eV_per_atom_of_its_element": {"Sc 3d": 0.49, "Co 3d": 0.28, "As 4s": 0.004, "As 4p": 0.028}}, "structure": {"cell": {"a": 7.184, "b": 3.822, "c": 16.97}, "sites": [["Sc", "4c", 0.012, 0.25, 0.0673], ["Sc", "4c", 0.0317, 0.25, 0.7821], ["Sc", "4c", 0.1372, 0.25, 0.5538], ["Sc", "4c", 0.1445, 0.25, 0.353], ["Co", "4c", 0.246, 0.25, 0.9419], ["As", "4c", 0.2662, 0.25, 0.1911]], "relaxed_in": "r²SCAN", "starting_structure": "a calculated one from the Alexandria database"}, "ground_state": {"method": "r²SCAN", "program": "our DFT code", "energy_above_hull_meV_per_atom": 30, "magnetic_order": "ferromagnetic", "kind_of_order_is_decided_in_this_method": false}, "notes_on_the_results": {"notes": ["Within 1.5 eV of the Fermi level the density of states, per eV and atom and averaged over about 0.1 eV, is highest (1.57) at +0.40 eV. It stays above half of that from +0.18 to +1.03 eV. Within 1.5 eV of the Fermi level it is lowest (0.43) at −0.05 eV.", "The remaining notes are on the crystal's structure and ground state.", "The magnetic order is undecided, since the lowest states are too close to rank with confidence."]}, "run_times": {"this_property": ["Our DFT code, r²SCAN single point with density of states (24 atoms, 135 k-points, 612-point k-mesh for the density of states, spin-polarised): 2.9 min on 16 vCPUs (AMD EPYC)."]}}